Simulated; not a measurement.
{"material": "amorphous Al₀.₈Si₀.₂O₁.₁₆N₀.₂₉ on GaN", "family": "amorphous insulators on GaN and silicon carbide", "design": {"channel": "GaN", "host": "Al", "guest": "Si", "share": 0.2, "nitrogen": 0.2}, "what": "one periodic stack of amorphous Al₀.₈Si₀.₂O₁.₁₆N₀.₂₉ and GaN(0001), with two interfaces", "formula": "Al44Ga120H18N138O70Si11", "method": "Quenched from the melt with the learned potential PET-MAD, and partly relaxed in r²SCAN with the channel's inner planes held. The barriers use this stack's line-up, HSE06 edges for the channel, and dielectric-dependent PBE0 edges for the vibrating glass. The channel is two mirrored halves, whose backs are capped with hydrogen and face each other across a gap.", "check_against_measurements": {"summary": "Barriers for holes were compared with 18 photoemission values from three groups, mostly of simple oxides on GaN. A change of insulator within one group's values was 0.63 eV off, against 1.03 eV for predicting no change, but among the metal oxides alone it was hardly better than predicting no change. Barriers for electrons failed the same check (1.6 eV off, no better than no change), and oxynitrides, the interface's own dipole and the other properties are unchecked.", "properties": {"barrier for holes": {"bar": "missed, with an error in a change of 0.63 eV, where 0.5 was allowed and predicting no change gives 1.03", "least_change_taken_as_resolved": "0.65 eV"}}, "failed": {"barrier for electrons": "an error in a change of 1.63 eV, against a bar of 0.50 and 1.60 for predicting no change"}}, "known_limit": "Against 12 measured cases on GaN and SiC, ten of this method's conduction edges were within about 0.8 eV, as often high as low. MgO's was about 3 eV too low, and that of an oxide of Al and Ti 1.5 eV too high. So a change in the barrier for electrons between insulators was no better than predicting none.", "caveats": ["By our own rule, a cell is partly crystallised if its cations' strongest Bragg peak is over half a perfect crystal's. Glassy ones have 0.15 to 0.4 of it, and some lie between.", "The hybrid's gaps of these glasses can miss those of real films by about 2 eV either way. Silica's is 9.9 eV against a measured 8.9 (Afanas'ev and Stesmans, 2000), and MgO's barriers on GaN are 2.3 eV for holes and 0.1 for electrons, against a measured 1.2 and 2.8 (Supardan and colleagues, 2019)."], "against_photoemission": "This very pair wasn't compared. In the check's Al₂O₃ on GaN, the insulator's conduction edge over the channel's valence edge is 0.13 eV above the median of 3 series of measurements (whose values span 0.8 eV), and the barrier for holes is within 0.1 eV of the median of 2 series of measurements (whose values span 0.8 eV). Nitrogen moves the valence edge, and this design may miss by another amount.", "quench_ps": 13.8, "partly_crystallised": false, "strongest_bragg_peak_of_the_cations": 0.174, "barriers_ev": {"electrons": 2.639, "holes": 0.668}, "r2scan_gap_at_one_k_point_ev": 1.103, "largest_force_left_ev_angstrom": 0.088, "structure_from_learned_potential": {"lattice_angstrom": [[9.567, 5.524, 0.0], [-9.567, 5.524, 0.0], [0.0, 0.0, 45.814]], "sites_fractional": [["Ga", 0.0024, 0.4999, 0.6174], ["Ga", 0.1692, 0.8322, 0.6124], ["Ga", 0.0063, 0.999, 0.6096], ["Ga", 0.1739, 0.3334, 0.6105], ["Ga", 0.3354, 0.6659, 0.609], ["Ga", 0.3392, 0.1652, 0.6116], ["Ga", 0.5111, 0.5068, 0.6124], ["Ga", 0.6745, 0.8379, 0.611], ["Ga", 0.503, 0.0012, 0.6091], ["Ga", 0.67, 0.3285, 0.6149], ["Ga", 0.8388, 0.6733, 0.613], ["Ga", 0.8365, 0.1645, 0.6123], ["N", 0.1654, 0.6609, 0.5992], ["N", 0.3351, 0.9993, 0.5974], ["N", 0.1736, 0.1678, 0.5977], ["N", 0.3405, 0.5008, 0.5981], ["N", 0.5024, 0.8331, 0.5971], ["N", 0.5069, 0.3363, 0.6001], ["N", 0.6706, 0.6701, 0.5976], ["N", 0.8412, 0.0027, 0.5977], ["N", 0.6719, 0.1669, 0.5976], ["N", 0.8361, 0.4995, 0.6015], ["N", 0.0045, 0.8333, 0.5963], ["N", 0.0049, 0.3352, 0.6002], ["Ga", 0.1649, 0.6654, 0.556], ["Ga", 0.3326, 0.9994, 0.5551], ["Ga", 0.1676, 0.1666, 0.5551], ["Ga", 0.3347, 0.4999, 0.5552], ["Ga", 0.5006, 0.8334, 0.5548], ["Ga", 0.5015, 0.334, 0.5563], ["Ga", 0.6675, 0.667, 0.5554], ["Ga", 0.8344, 0.0006, 0.5552], ["Ga", 0.6677, 0.1674, 0.5554], ["Ga", 0.8341, 0.5, 0.5573], ["Ga", 0.0002, 0.8327, 0.555], ["Ga", 0.0004, 0.3344, 0.5565], ["N", 0.0, 0.5, 0.5418], ["N", 0.1667, 0.8333, 0.5418], ["N", 0.0, 0.0, 0.5418], ["N", 0.1667, 0.3333, 0.5418], ["N", 0.3333, 0.6667, 0.5418], ["N", 0.3333, 0.1667, 0.5418], ["N", 0.5, 0.5, 0.5418], ["N", 0.6667, 0.8333, 0.5418], ["N", 0.5, 0.0, 0.5418], ["N", 0.6667, 0.3333, 0.5418], ["N", 0.8333, 0.6667, 0.5418], ["N", 0.8333, 0.1667, 0.5418], ["Ga", 0.0, 0.5, 0.499], ["Ga", 0.1667, 0.8333, 0.499], ["Ga", 0.0, 0.0, 0.499], ["Ga", 0.1667, 0.3333, 0.499], ["Ga", 0.3333, 0.6667, 0.499], ["Ga", 0.3333, 0.1667, 0.499], ["Ga", 0.5, 0.5, 0.499], ["Ga", 0.6667, 0.8333, 0.499], ["Ga", 0.5, 0.0, 0.499], ["Ga", 0.6667, 0.3333, 0.499], ["Ga", 0.8333, 0.6667, 0.499], ["Ga", 0.8333, 0.1667, 0.499], ["N", 0.1667, 0.6667, 0.4851], ["N", 0.3333, 1.0, 0.4851], ["N", 0.1667, 0.1667, 0.4851], ["N", 0.3333, 0.5, 0.4851], ["N", 0.5, 0.8333, 0.4851], ["N", 0.5, 0.3333, 0.4851], ["N", 0.6667, 0.6667, 0.4851], ["N", 0.8333, 1.0, 0.4851], ["N", 0.6667, 0.1667, 0.4851], ["N", 0.8333, 0.5, 0.4851], ["N", 0.0, 0.8333, 0.4851], ["N", 1.0, 0.3333, 0.4851], ["Ga", 0.1667, 0.6667, 0.4424], ["Ga", 0.3333, 1.0, 0.4424], ["Ga", 0.1667, 0.1667, 0.4424], ["Ga", 0.3333, 0.5, 0.4424], ["Ga", 0.5, 0.8333, 0.4424], ["Ga", 0.5, 0.3333, 0.4424], ["Ga", 0.6667, 0.6667, 0.4424], ["Ga", 0.8333, 1.0, 0.4424], ["Ga", 0.6667, 0.1667, 0.4424], ["Ga", 0.8333, 0.5, 0.4424], ["Ga", 0.0, 0.8333, 0.4424], ["Ga", 1.0, 0.3333, 0.4424], ["N", 0.0, 0.5, 0.4284], ["N", 0.1667, 0.8333, 0.4284], ["N", 0.0, 0.0, 0.4284], ["N", 0.1667, 0.3333, 0.4284], ["N", 0.3333, 0.6667, 0.4284], ["N", 0.3333, 0.1667, 0.4284], ["N", 0.5, 0.5, 0.4284], ["N", 0.6667, 0.8333, 0.4284], ["N", 0.5, 0.0, 0.4284], ["N", 0.6667, 0.3333, 0.4284], ["N", 0.8333, 0.6667, 0.4284], ["N", 0.8333, 0.1667, 0.4284], ["Ga", 0.0, 0.5, 0.3857], ["Ga", 0.1667, 0.8333, 0.3857], ["Ga", 0.0, 0.0, 0.3857], ["Ga", 0.1667, 0.3333, 0.3857], ["Ga", 0.3333, 0.6667, 0.3857], ["Ga", 0.3333, 0.1667, 0.3857], ["Ga", 0.5, 0.5, 0.3857], ["Ga", 0.6667, 0.8333, 0.3857], ["Ga", 0.5, 0.0, 0.3857], ["Ga", 0.6667, 0.3333, 0.3857], ["Ga", 0.8333, 0.6667, 0.3857], ["Ga", 0.8333, 0.1667, 0.3857], ["N", 0.1667, 0.6667, 0.3717], ["N", 0.3333, 1.0, 0.3717], ["N", 0.1667, 0.1667, 0.3717], ["N", 0.3333, 0.5, 0.3717], ["N", 0.5, 0.8333, 0.3717], ["N", 0.5, 0.3333, 0.3717], ["N", 0.6667, 0.6667, 0.3717], ["N", 0.8333, 1.0, 0.3717], ["N", 0.6667, 0.1667, 0.3717], ["N", 0.8333, 0.5, 0.3717], ["N", 0.0, 0.8333, 0.3717], ["N", 1.0, 0.3333, 0.3717], ["H", 0.3333, 1.0, 0.3494], ["H", 0.1667, 0.1667, 0.3494], ["H", 0.3333, 0.5, 0.3494], ["H", 0.5, 0.8333, 0.3494], ["H", 0.6667, 0.6667, 0.3494], ["H", 0.6667, 0.1667, 0.3494], ["H", 0.8333, 0.5, 0.3494], ["H", 0.0, 0.8333, 0.3494], ["H", 1.0, 0.3333, 0.3494], ["Ga", 0.9994, 0.5005, 0.001], ["Ga", 0.1613, 0.8313, 0.0013], ["Ga", 0.0025, 0.0043, 0.9998], ["Ga", 0.1668, 0.332, 0.9998], ["Ga", 0.331, 0.6647, 0.9993], ["Ga", 0.3319, 0.1694, 0.0009], ["Ga", 0.4994, 0.4991, 0.9979], ["Ga", 0.6601, 0.8323, 0.001], ["Ga", 0.4899, 0.9972, 0.9994], ["Ga", 0.6647, 0.337, 0.0023], ["Ga", 0.8302, 0.6699, 0.0007], ["Ga", 0.8257, 0.1703, 0.9987], ["N", 0.1654, 0.6654, 0.0144], ["N", 0.3267, 0.9992, 0.0139], ["N", 0.1677, 0.1706, 0.0152], ["N", 0.3336, 0.4991, 0.0131], ["N", 0.4944, 0.8339, 0.0144], ["N", 0.5003, 0.3382, 0.0152], ["N", 0.662, 0.6653, 0.0139], ["N", 0.8295, 0.0033, 0.012], ["N", 0.6582, 0.1653, 0.0136], ["N", 0.8341, 0.5035, 0.014], ["N", 0.9959, 0.8332, 0.0149], ["N", 0.9978, 0.3318, 0.0129], ["Ga", 0.1672, 0.6668, 0.0569], ["Ga", 0.3327, 1.0, 0.0567], ["Ga", 0.167, 0.1672, 0.0571], ["Ga", 0.334, 0.4999, 0.0561], ["Ga", 0.4989, 0.8333, 0.0567], ["Ga", 0.4998, 0.3346, 0.0572], ["Ga", 0.6655, 0.6657, 0.0566], ["Ga", 0.8332, 0.0007, 0.0559], ["Ga", 0.6654, 0.1659, 0.0566], ["Ga", 0.834, 0.5011, 0.057], ["Ga", 0.9997, 0.8334, 0.057], ["Ga", 0.0001, 0.3328, 0.0564], ["N", 0.0, 0.5, 0.0707], ["N", 0.1667, 0.8333, 0.0707], ["N", 0.0, 0.0, 0.0707], ["N", 0.1667, 0.3333, 0.0707], ["N", 0.3333, 0.6667, 0.0707], ["N", 0.3333, 0.1667, 0.0707], ["N", 0.5, 0.5, 0.0707], ["N", 0.6667, 0.8333, 0.0707], ["N", 0.5, 0.0, 0.0707], ["N", 0.6667, 0.3333, 0.0707], ["N", 0.8333, 0.6667, 0.0707], ["N", 0.8333, 0.1667, 0.0707], ["Ga", 0.0, 0.5, 0.1134], ["Ga", 0.1667, 0.8333, 0.1134], ["Ga", 0.0, 0.0, 0.1134], ["Ga", 0.1667, 0.3333, 0.1134], ["Ga", 0.3333, 0.6667, 0.1134], ["Ga", 0.3333, 0.1667, 0.1134], ["Ga", 0.5, 0.5, 0.1134], ["Ga", 0.6667, 0.8333, 0.1134], ["Ga", 0.5, 0.0, 0.1134], ["Ga", 0.6667, 0.3333, 0.1134], ["Ga", 0.8333, 0.6667, 0.1134], ["Ga", 0.8333, 0.1667, 0.1134], ["N", 0.1667, 0.6667, 0.1274], ["N", 0.3333, 1.0, 0.1274], ["N", 0.1667, 0.1667, 0.1274], ["N", 0.3333, 0.5, 0.1274], ["N", 0.5, 0.8333, 0.1274], ["N", 0.5, 0.3333, 0.1274], ["N", 0.6667, 0.6667, 0.1274], ["N", 0.8333, 1.0, 0.1274], ["N", 0.6667, 0.1667, 0.1274], ["N", 0.8333, 0.5, 0.1274], ["N", 0.0, 0.8333, 0.1274], ["N", 1.0, 0.3333, 0.1274], ["Ga", 0.1667, 0.6667, 0.1701], ["Ga", 0.3333, 1.0, 0.1701], ["Ga", 0.1667, 0.1667, 0.1701], ["Ga", 0.3333, 0.5, 0.1701], ["Ga", 0.5, 0.8333, 0.1701], ["Ga", 0.5, 0.3333, 0.1701], ["Ga", 0.6667, 0.6667, 0.1701], ["Ga", 0.8333, 1.0, 0.1701], ["Ga", 0.6667, 0.1667, 0.1701], ["Ga", 0.8333, 0.5, 0.1701], ["Ga", 0.0, 0.8333, 0.1701], ["Ga", 1.0, 0.3333, 0.1701], ["N", 0.0, 0.5, 0.184], ["N", 0.1667, 0.8333, 0.184], ["N", 0.0, 0.0, 0.184], ["N", 0.1667, 0.3333, 0.184], ["N", 0.3333, 0.6667, 0.184], ["N", 0.3333, 0.1667, 0.184], ["N", 0.5, 0.5, 0.184], ["N", 0.6667, 0.8333, 0.184], ["N", 0.5, 0.0, 0.184], ["N", 0.6667, 0.3333, 0.184], ["N", 0.8333, 0.6667, 0.184], ["N", 0.8333, 0.1667, 0.184], ["Ga", 0.0, 0.5, 0.2268], ["Ga", 0.1667, 0.8333, 0.2268], ["Ga", 0.0, 0.0, 0.2268], ["Ga", 0.1667, 0.3333, 0.2268], ["Ga", 0.3333, 0.6667, 0.2268], ["Ga", 0.3333, 0.1667, 0.2268], ["Ga", 0.5, 0.5, 0.2268], ["Ga", 0.6667, 0.8333, 0.2268], ["Ga", 0.5, 0.0, 0.2268], ["Ga", 0.6667, 0.3333, 0.2268], ["Ga", 0.8333, 0.6667, 0.2268], ["Ga", 0.8333, 0.1667, 0.2268], ["N", 0.1667, 0.6667, 0.2407], ["N", 0.3333, 1.0, 0.2407], ["N", 0.1667, 0.1667, 0.2407], ["N", 0.3333, 0.5, 0.2407], ["N", 0.5, 0.8333, 0.2407], ["N", 0.5, 0.3333, 0.2407], ["N", 0.6667, 0.6667, 0.2407], ["N", 0.8333, 1.0, 0.2407], ["N", 0.6667, 0.1667, 0.2407], ["N", 0.8333, 0.5, 0.2407], ["N", 0.0, 0.8333, 0.2407], ["N", 1.0, 0.3333, 0.2407], ["H", 0.3333, 1.0, 0.263], ["H", 0.1667, 0.1667, 0.263], ["H", 0.3333, 0.5, 0.263], ["H", 0.5, 0.8333, 0.263], ["H", 0.6667, 0.6667, 0.263], ["H", 0.6667, 0.1667, 0.263], ["H", 0.8333, 0.5, 0.263], ["H", 0.0, 0.8333, 0.263], ["H", 1.0, 0.3333, 0.263], ["O", 0.3542, 0.9699, 0.6974], ["Al", 0.5381, 0.8001, 0.7739], ["Al", 0.4894, 0.0596, 0.9246], ["Al", 0.2425, 0.4795, 0.8317], ["N", 0.3192, 0.9942, 0.7997], ["O", 0.175, 0.9524, 0.8621], ["O", 0.3351, 0.9575, 0.9057], ["O", 0.7868, 0.6602, 0.761], ["Al", 0.2898, 0.6674, 0.883], ["Al", 0.0979, 0.4867, 0.6919], ["O", 0.9841, 0.4608, 0.659], ["O", 0.016, 0.8395, 0.9103], ["N", 0.6488, 0.8891, 0.8536], ["O", 0.1571, 0.6656, 0.7054], ["Si", 0.5182, 0.3341, 0.9458], ["Al", 0.3541, 0.5055, 0.6653], ["N", 0.6468, 0.5376, 0.8222], ["O", 0.2549, 0.4095, 0.757], ["N", 0.3164, 0.6502, 0.9575], ["Si", 0.2744, 0.0876, 0.7798], ["N", 0.0324, 0.8468, 0.7003], ["O", 0.3935, 0.2044, 0.9632], ["O", 0.9641, 0.9334, 0.7474], ["O", 0.6891, 0.1511, 0.6991], ["Si", 0.1392, 0.6575, 0.7422], ["O", 0.8186, 0.2601, 0.7598], ["Al", 0.1565, 0.6545, 0.9459], ["N", 0.5276, 0.2485, 0.9154], ["O", 0.8134, 0.2843, 0.9102], ["Al", 0.0032, 0.6841, 0.8964], ["O", 0.6719, 0.9367, 0.7525], ["N", 0.5054, 0.4905, 0.9518], ["Al", 0.6471, 0.8238, 0.7218], ["O", 0.1515, 0.1259, 0.7891], ["Al", 0.7062, 0.1058, 0.7379], ["O", 0.357, 0.4291, 0.8118], ["Al", 0.243, 0.3222, 0.8841], ["N", 0.4218, 0.6364, 0.8405], ["O", 0.1078, 0.6815, 0.8051], ["O", 0.6126, 0.7901, 0.9618], ["O", 0.7996, 0.2154, 0.9599], ["Si", 0.5127, 0.5691, 0.8218], ["O", 0.0235, 0.7042, 0.748], ["O", 0.1861, 0.328, 0.9583], ["O", 0.1585, 0.1586, 0.9042], ["O", 0.4866, 0.2254, 0.7046], ["Al", 0.979, 0.3083, 0.841], ["Al", 0.9533, 0.6702, 0.7838], ["O", 0.1466, 0.3255, 0.8541], ["O", 0.3448, 0.1598, 0.653], ["O", 0.996, 0.5037, 0.9593], ["Al", 0.0834, 0.1602, 0.9392], ["O", 0.8308, 0.1604, 0.6527], ["O", 0.0739, 0.3802, 0.806], ["O", 0.6493, 0.3811, 0.7445], ["N", 0.4786, 0.8765, 0.8027], ["Al", 0.8204, 0.2929, 0.6741], ["Si", 0.7891, 0.1391, 0.9272], ["Al", 0.7272, 0.3439, 0.7721], ["O", 0.2489, 0.0286, 0.7449], ["O", 0.9678, 0.316, 0.7014], ["O", 0.3548, 0.6626, 0.6508], ["N", 0.1414, 0.164, 0.7035], ["Al", 0.4156, 0.0778, 0.7287], ["Al", 0.2823, 0.8158, 0.7962], ["O", 0.5255, 0.5464, 0.6547], ["Al", 0.9642, 0.0239, 0.7797], ["Al", 0.6274, 0.853, 0.8933], ["Al", 0.1947, 0.1714, 0.6668], ["Al", 0.7475, 0.6892, 0.7965], ["Al", 0.4831, 0.1317, 0.6708], ["O", 0.6571, 0.2734, 0.6541], ["O", 0.4746, 0.4537, 0.7148], ["O", 0.8272, 0.7058, 0.9599], ["Al", 0.8855, 0.7591, 0.731], ["O", 0.6786, 0.38, 0.961], ["O", 0.8616, 0.5235, 0.9095], ["N", 0.1316, 0.8147, 0.6515], ["N", 0.8877, 0.4133, 0.8461], ["O", 0.0727, 0.4942, 0.7474], ["O", 0.1661, 0.5619, 0.854], ["Al", 0.8333, 0.4013, 0.9408], ["O", 0.4597, 0.9615, 0.9592], ["O", 0.3968, 0.2479, 0.7747], ["O", 0.4455, 0.749, 0.906], ["N", 0.0488, 0.0121, 0.9612], ["O", 0.8268, 0.0272, 0.7081], ["N", 0.9374, 0.8047, 0.804], ["Al", 0.6673, 0.6815, 0.9424], ["Al", 0.7267, 0.0206, 0.6778], ["Al", 0.0025, 0.8481, 0.8405], ["O", 0.2697, 0.5051, 0.6979], ["O", 0.8588, 0.1468, 0.8522], ["O", 0.6504, 0.3622, 0.865], ["Al", 0.4858, 0.8319, 0.6619], ["O", 0.4459, 0.1201, 0.8614], ["O", 0.281, 0.7609, 0.759], ["Al", 0.1878, 0.8267, 0.6885], ["O", 0.2285, 0.338, 0.6503], ["Si", 0.5815, 0.3932, 0.7152], ["N", 0.9334, 0.9465, 0.859], ["O", 0.8419, 0.9995, 0.8064], ["Al", 0.0026, 0.843, 0.9485], ["O", 0.8393, 0.4902, 0.7938], ["O", 0.7342, 0.7384, 0.7078], ["O", 0.9245, 0.1268, 0.9244], ["O", 0.1211, 0.7848, 0.9612], ["O", 0.4822, 0.9846, 0.65], ["O", 0.631, 0.2456, 0.804], ["O", 0.5892, 0.6983, 0.7952], ["O", 0.6967, 0.757, 0.9089], ["N", 0.838, 0.7281, 0.6514], ["Al", 0.4853, 0.8221, 0.9427], ["Si", 0.8226, 0.9916, 0.8425], ["Al", 0.3708, 0.5135, 0.7306], ["N", 0.632, 0.0032, 0.9178], ["Al", 0.0636, 0.9918, 0.8868], ["O", 0.9916, 0.1788, 0.7558], ["Al", 0.7167, 0.4107, 0.8268], ["O", 0.6575, 0.8791, 0.6492], ["O", 0.9885, 0.6927, 0.8585], ["O", 0.2725, 0.468, 0.9052], ["Al", 0.5097, 0.0672, 0.7948], ["Al", 0.2887, 0.317, 0.7821], ["O", 0.1491, 0.6636, 0.9072], ["N", 0.3545, 0.8324, 0.8567], ["Si", 0.4944, 0.2654, 0.8794], ["O", 0.0446, 0.0101, 0.6505], ["Al", 0.9933, 0.1766, 0.7159], ["Al", 0.8061, 0.3886, 0.8815], ["Si", 0.0, 0.8439, 0.6632], ["Al", 0.3247, 0.4916, 0.9418], ["Si", 0.4858, 0.8183, 0.8385], ["Al", 0.6944, 0.6255, 0.6761], ["O", 0.3998, 0.3342, 0.8737], ["O", 0.7026, 0.485, 0.6917], ["O", 0.49, 0.6891, 0.7415], ["O", 0.561, 0.8733, 0.6962], ["Al", 0.0362, 0.5859, 0.8379], ["Si", 0.3277, 0.9602, 0.8703], ["Al", 0.1056, 0.0087, 0.7223], ["Al", 0.0127, 0.3412, 0.7686], ["O", 0.5394, 0.0827, 0.7539]]}, "structure_after_r2scan": {"lattice_angstrom": [[9.567, 5.524, 0.0], [-9.567, 5.524, 0.0], [0.0, 0.0, 45.814]], "sites_fractional": [["Ga", 0.0019, 0.4994, 0.619], ["Ga", 0.1687, 0.8318, 0.6127], ["Ga", 0.0062, 0.9983, 0.6099], ["Ga", 0.1736, 0.3327, 0.611], ["Ga", 0.3353, 0.6646, 0.6094], ["Ga", 0.339, 0.165, 0.6119], ["Ga", 0.5104, 0.5057, 0.613], ["Ga", 0.6741, 0.8368, 0.6111], ["Ga", 0.5027, 0.0, 0.6095], ["Ga", 0.6697, 0.3266, 0.6155], ["Ga", 0.8384, 0.6727, 0.6133], ["Ga", 0.836, 0.1636, 0.6122], ["N", 0.1652, 0.6601, 0.5996], ["N", 0.3353, 0.9991, 0.5974], ["N", 0.1734, 0.1673, 0.5977], ["N", 0.3404, 0.4996, 0.5981], ["N", 0.5017, 0.8321, 0.5971], ["N", 0.5071, 0.3358, 0.6002], ["N", 0.6698, 0.6688, 0.5977], ["N", 0.8411, 0.0019, 0.5977], ["N", 0.6712, 0.1657, 0.5976], ["N", 0.836, 0.4983, 0.6019], ["N", 0.0041, 0.8328, 0.5964], ["N", 0.0051, 0.3353, 0.6006], ["Ga", 0.1647, 0.665, 0.5565], ["Ga", 0.3326, 0.9994, 0.5554], ["Ga", 0.1676, 0.1666, 0.5553], ["Ga", 0.3349, 0.4999, 0.5554], ["Ga", 0.5003, 0.8334, 0.555], ["Ga", 0.5018, 0.3341, 0.5566], ["Ga", 0.6673, 0.6669, 0.5556], ["Ga", 0.8344, 0.0006, 0.5554], ["Ga", 0.6674, 0.1672, 0.5556], ["Ga", 0.8342, 0.4997, 0.5577], ["Ga", 0.0001, 0.8327, 0.5551], ["Ga", 0.0006, 0.3348, 0.5569], ["N", 0.0, 0.5, 0.5418], ["N", 0.1667, 0.8333, 0.5418], ["N", 0.0, 0.0, 0.5418], ["N", 0.1667, 0.3333, 0.5418], ["N", 0.3333, 0.6667, 0.5418], ["N", 0.3333, 0.1667, 0.5418], ["N", 0.5, 0.5, 0.5418], ["N", 0.6667, 0.8333, 0.5418], ["N", 0.5, 0.0, 0.5418], ["N", 0.6667, 0.3333, 0.5418], ["N", 0.8333, 0.6667, 0.5418], ["N", 0.8333, 0.1667, 0.5418], ["Ga", 0.0, 0.5, 0.499], ["Ga", 0.1667, 0.8333, 0.499], ["Ga", 0.0, 0.0, 0.499], ["Ga", 0.1667, 0.3333, 0.499], ["Ga", 0.3333, 0.6667, 0.499], ["Ga", 0.3333, 0.1667, 0.499], ["Ga", 0.5, 0.5, 0.499], ["Ga", 0.6667, 0.8333, 0.499], ["Ga", 0.5, 0.0, 0.499], ["Ga", 0.6667, 0.3333, 0.499], ["Ga", 0.8333, 0.6667, 0.499], ["Ga", 0.8333, 0.1667, 0.499], ["N", 0.1667, 0.6667, 0.4851], ["N", 0.3333, 1.0, 0.4851], ["N", 0.1667, 0.1667, 0.4851], ["N", 0.3333, 0.5, 0.4851], ["N", 0.5, 0.8333, 0.4851], ["N", 0.5, 0.3333, 0.4851], ["N", 0.6667, 0.6667, 0.4851], ["N", 0.8333, 1.0, 0.4851], ["N", 0.6667, 0.1667, 0.4851], ["N", 0.8333, 0.5, 0.4851], ["N", 0.0, 0.8333, 0.4851], ["N", 1.0, 0.3333, 0.4851], ["Ga", 0.1667, 0.6667, 0.4424], ["Ga", 0.3333, 1.0, 0.4424], ["Ga", 0.1667, 0.1667, 0.4424], ["Ga", 0.3333, 0.5, 0.4424], ["Ga", 0.5, 0.8333, 0.4424], ["Ga", 0.5, 0.3333, 0.4424], ["Ga", 0.6667, 0.6667, 0.4424], ["Ga", 0.8333, 1.0, 0.4424], ["Ga", 0.6667, 0.1667, 0.4424], ["Ga", 0.8333, 0.5, 0.4424], ["Ga", 0.0, 0.8333, 0.4424], ["Ga", 1.0, 0.3333, 0.4424], ["N", 0.0, 0.5, 0.4284], ["N", 0.1667, 0.8333, 0.4284], ["N", 0.0, 0.0, 0.4284], ["N", 0.1667, 0.3333, 0.4284], ["N", 0.3333, 0.6667, 0.4284], ["N", 0.3333, 0.1667, 0.4284], ["N", 0.5, 0.5, 0.4284], ["N", 0.6667, 0.8333, 0.4284], ["N", 0.5, 0.0, 0.4284], ["N", 0.6667, 0.3333, 0.4284], ["N", 0.8333, 0.6667, 0.4284], ["N", 0.8333, 0.1667, 0.4284], ["Ga", 0.0, 0.5, 0.3857], ["Ga", 0.1667, 0.8333, 0.3857], ["Ga", 0.0, 0.0, 0.3857], ["Ga", 0.1667, 0.3333, 0.3857], ["Ga", 0.3333, 0.6667, 0.3857], ["Ga", 0.3333, 0.1667, 0.3857], ["Ga", 0.5, 0.5, 0.3857], ["Ga", 0.6667, 0.8333, 0.3857], ["Ga", 0.5, 0.0, 0.3857], ["Ga", 0.6667, 0.3333, 0.3857], ["Ga", 0.8333, 0.6667, 0.3857], ["Ga", 0.8333, 0.1667, 0.3857], ["N", 0.1667, 0.6667, 0.3717], ["N", 0.3333, 1.0, 0.3717], ["N", 0.1667, 0.1667, 0.3717], ["N", 0.3333, 0.5, 0.3717], ["N", 0.5, 0.8333, 0.3717], ["N", 0.5, 0.3333, 0.3717], ["N", 0.6667, 0.6667, 0.3717], ["N", 0.8333, 1.0, 0.3717], ["N", 0.6667, 0.1667, 0.3717], ["N", 0.8333, 0.5, 0.3717], ["N", 0.0, 0.8333, 0.3717], ["N", 1.0, 0.3333, 0.3717], ["H", 0.3333, 1.0, 0.3494], ["H", 0.1667, 0.1667, 0.3494], ["H", 0.3333, 0.5, 0.3494], ["H", 0.5, 0.8333, 0.3494], ["H", 0.6667, 0.6667, 0.3494], ["H", 0.6667, 0.1667, 0.3494], ["H", 0.8333, 0.5, 0.3494], ["H", 0.0, 0.8333, 0.3494], ["H", 1.0, 0.3333, 0.3494], ["Ga", 0.9977, 0.4998, 0.0008], ["Ga", 0.1596, 0.8306, 0.001], ["Ga", 0.0022, 0.0041, 0.9997], ["Ga", 0.1652, 0.3313, 0.9999], ["Ga", 0.3294, 0.6644, 0.999], ["Ga", 0.3301, 0.1687, 0.0009], ["Ga", 0.4976, 0.4981, 0.9978], ["Ga", 0.6581, 0.8316, 0.0009], ["Ga", 0.4885, 0.9968, 0.9992], ["Ga", 0.663, 0.3362, 0.0021], ["Ga", 0.8287, 0.6697, 0.0007], ["Ga", 0.8242, 0.1696, 0.9988], ["N", 0.1638, 0.665, 0.0144], ["N", 0.3252, 0.9986, 0.0139], ["N", 0.1668, 0.1705, 0.0154], ["N", 0.3326, 0.4992, 0.0131], ["N", 0.4928, 0.8336, 0.0144], ["N", 0.4994, 0.338, 0.0152], ["N", 0.6606, 0.6648, 0.014], ["N", 0.8282, 0.0026, 0.0121], ["N", 0.6569, 0.1651, 0.0137], ["N", 0.8326, 0.503, 0.0139], ["N", 0.9948, 0.8326, 0.015], ["N", 0.9964, 0.3314, 0.013], ["Ga", 0.1669, 0.6667, 0.0567], ["Ga", 0.3325, 0.9999, 0.0565], ["Ga", 0.167, 0.1674, 0.0571], ["Ga", 0.3339, 0.4999, 0.056], ["Ga", 0.4986, 0.8333, 0.0566], ["Ga", 0.4998, 0.3347, 0.0571], ["Ga", 0.6653, 0.6656, 0.0565], ["Ga", 0.8329, 0.0006, 0.0558], ["Ga", 0.6649, 0.1658, 0.0565], ["Ga", 0.8337, 0.5011, 0.0568], ["Ga", 0.9995, 0.8334, 0.0569], ["Ga", 0.9999, 0.3328, 0.0563], ["N", 0.0, 0.5, 0.0707], ["N", 0.1667, 0.8333, 0.0707], ["N", 0.0, 0.0, 0.0707], ["N", 0.1667, 0.3333, 0.0707], ["N", 0.3333, 0.6667, 0.0707], ["N", 0.3333, 0.1667, 0.0707], ["N", 0.5, 0.5, 0.0707], ["N", 0.6667, 0.8333, 0.0707], ["N", 0.5, 0.0, 0.0707], ["N", 0.6667, 0.3333, 0.0707], ["N", 0.8333, 0.6667, 0.0707], ["N", 0.8333, 0.1667, 0.0707], ["Ga", 0.0, 0.5, 0.1134], ["Ga", 0.1667, 0.8333, 0.1134], ["Ga", 0.0, 0.0, 0.1134], ["Ga", 0.1667, 0.3333, 0.1134], ["Ga", 0.3333, 0.6667, 0.1134], ["Ga", 0.3333, 0.1667, 0.1134], ["Ga", 0.5, 0.5, 0.1134], ["Ga", 0.6667, 0.8333, 0.1134], ["Ga", 0.5, 0.0, 0.1134], ["Ga", 0.6667, 0.3333, 0.1134], ["Ga", 0.8333, 0.6667, 0.1134], ["Ga", 0.8333, 0.1667, 0.1134], ["N", 0.1667, 0.6667, 0.1274], ["N", 0.3333, 1.0, 0.1274], ["N", 0.1667, 0.1667, 0.1274], ["N", 0.3333, 0.5, 0.1274], ["N", 0.5, 0.8333, 0.1274], ["N", 0.5, 0.3333, 0.1274], ["N", 0.6667, 0.6667, 0.1274], ["N", 0.8333, 1.0, 0.1274], ["N", 0.6667, 0.1667, 0.1274], ["N", 0.8333, 0.5, 0.1274], ["N", 0.0, 0.8333, 0.1274], ["N", 1.0, 0.3333, 0.1274], ["Ga", 0.1667, 0.6667, 0.1701], ["Ga", 0.3333, 1.0, 0.1701], ["Ga", 0.1667, 0.1667, 0.1701], ["Ga", 0.3333, 0.5, 0.1701], ["Ga", 0.5, 0.8333, 0.1701], ["Ga", 0.5, 0.3333, 0.1701], ["Ga", 0.6667, 0.6667, 0.1701], ["Ga", 0.8333, 1.0, 0.1701], ["Ga", 0.6667, 0.1667, 0.1701], ["Ga", 0.8333, 0.5, 0.1701], ["Ga", 0.0, 0.8333, 0.1701], ["Ga", 1.0, 0.3333, 0.1701], ["N", 0.0, 0.5, 0.184], ["N", 0.1667, 0.8333, 0.184], ["N", 0.0, 0.0, 0.184], ["N", 0.1667, 0.3333, 0.184], ["N", 0.3333, 0.6667, 0.184], ["N", 0.3333, 0.1667, 0.184], ["N", 0.5, 0.5, 0.184], ["N", 0.6667, 0.8333, 0.184], ["N", 0.5, 0.0, 0.184], ["N", 0.6667, 0.3333, 0.184], ["N", 0.8333, 0.6667, 0.184], ["N", 0.8333, 0.1667, 0.184], ["Ga", 0.0, 0.5, 0.2268], ["Ga", 0.1667, 0.8333, 0.2268], ["Ga", 0.0, 0.0, 0.2268], ["Ga", 0.1667, 0.3333, 0.2268], ["Ga", 0.3333, 0.6667, 0.2268], ["Ga", 0.3333, 0.1667, 0.2268], ["Ga", 0.5, 0.5, 0.2268], ["Ga", 0.6667, 0.8333, 0.2268], ["Ga", 0.5, 0.0, 0.2268], ["Ga", 0.6667, 0.3333, 0.2268], ["Ga", 0.8333, 0.6667, 0.2268], ["Ga", 0.8333, 0.1667, 0.2268], ["N", 0.1667, 0.6667, 0.2407], ["N", 0.3333, 1.0, 0.2407], ["N", 0.1667, 0.1667, 0.2407], ["N", 0.3333, 0.5, 0.2407], ["N", 0.5, 0.8333, 0.2407], ["N", 0.5, 0.3333, 0.2407], ["N", 0.6667, 0.6667, 0.2407], ["N", 0.8333, 1.0, 0.2407], ["N", 0.6667, 0.1667, 0.2407], ["N", 0.8333, 0.5, 0.2407], ["N", 0.0, 0.8333, 0.2407], ["N", 1.0, 0.3333, 0.2407], ["H", 0.3333, 1.0, 0.263], ["H", 0.1667, 0.1667, 0.263], ["H", 0.3333, 0.5, 0.263], ["H", 0.5, 0.8333, 0.263], ["H", 0.6667, 0.6667, 0.263], ["H", 0.6667, 0.1667, 0.263], ["H", 0.8333, 0.5, 0.263], ["H", 0.0, 0.8333, 0.263], ["H", 1.0, 0.3333, 0.263], ["O", 0.3551, 0.9739, 0.6975], ["Al", 0.5387, 0.8045, 0.773], ["Al", 0.4853, 0.0583, 0.9246], ["Al", 0.239, 0.4806, 0.8313], ["N", 0.3218, 0.9975, 0.8004], ["O", 0.17, 0.9503, 0.8623], ["O", 0.3329, 0.9562, 0.9052], ["O", 0.7924, 0.6607, 0.7611], ["Al", 0.2849, 0.6738, 0.8819], ["Al", 0.0968, 0.483, 0.6974], ["O", 0.9824, 0.4605, 0.6606], ["O", 0.0104, 0.8368, 0.9103], ["N", 0.6457, 0.8887, 0.854], ["O", 0.1691, 0.6747, 0.7058], ["Si", 0.5157, 0.3332, 0.9457], ["Al", 0.3529, 0.5031, 0.6663], ["N", 0.6434, 0.5389, 0.8224], ["O", 0.2554, 0.4172, 0.7579], ["N", 0.3124, 0.6488, 0.9573], ["Si", 0.2755, 0.089, 0.7802], ["N", 0.0317, 0.8445, 0.7005], ["O", 0.3918, 0.2048, 0.9635], ["O", 0.9639, 0.9296, 0.748], ["O", 0.6986, 0.1506, 0.7006], ["Si", 0.146, 0.6604, 0.7421], ["O", 0.8227, 0.2697, 0.7606], ["Al", 0.1521, 0.6524, 0.9453], ["N", 0.5232, 0.2468, 0.9154], ["O", 0.8087, 0.2799, 0.9103], ["Al", 0.9958, 0.6814, 0.896], ["O", 0.6744, 0.944, 0.7518], ["N", 0.5024, 0.4898, 0.9522], ["Al", 0.6579, 0.8339, 0.7211], ["O", 0.1478, 0.1206, 0.7897], ["Al", 0.7073, 0.1145, 0.7398], ["O", 0.3528, 0.4262, 0.8121], ["Al", 0.2368, 0.3201, 0.8836], ["N", 0.418, 0.6383, 0.8393], ["O", 0.1059, 0.6886, 0.8059], ["O", 0.607, 0.7876, 0.962], ["O", 0.7958, 0.2128, 0.9602], ["Si", 0.508, 0.5689, 0.8211], ["O", 0.0304, 0.7056, 0.7486], ["O", 0.1826, 0.3265, 0.9587], ["O", 0.1542, 0.1574, 0.9042], ["O", 0.4908, 0.2267, 0.7049], ["Al", 0.974, 0.3064, 0.84], ["Al", 0.9559, 0.6774, 0.7837], ["O", 0.1421, 0.3256, 0.8535], ["O", 0.345, 0.1588, 0.653], ["O", 0.9932, 0.5011, 0.9592], ["Al", 0.0811, 0.1593, 0.9392], ["O", 0.8274, 0.1574, 0.6523], ["O", 0.0718, 0.3836, 0.8051], ["O", 0.6505, 0.3832, 0.7454], ["N", 0.4842, 0.8833, 0.8026], ["Al", 0.8248, 0.2912, 0.6746], ["Si", 0.784, 0.1349, 0.9275], ["Al", 0.7315, 0.3522, 0.7733], ["O", 0.2495, 0.025, 0.7456], ["O", 0.9694, 0.3052, 0.7], ["O", 0.3567, 0.6606, 0.6509], ["N", 0.1456, 0.161, 0.704], ["Al", 0.4162, 0.0801, 0.729], ["Al", 0.2846, 0.8181, 0.7981], ["O", 0.5246, 0.5434, 0.6552], ["Al", 0.9607, 0.9894, 0.7844], ["Al", 0.6212, 0.8495, 0.8931], ["Al", 0.1951, 0.1693, 0.6673], ["Al", 0.7415, 0.6834, 0.796], ["Al", 0.4809, 0.1306, 0.6709], ["O", 0.6556, 0.2694, 0.6546], ["O", 0.4755, 0.4528, 0.7157], ["O", 0.8239, 0.7072, 0.9601], ["Al", 0.8844, 0.7583, 0.7304], ["O", 0.6761, 0.3784, 0.9609], ["O", 0.8576, 0.52, 0.9096], ["N", 0.1314, 0.8163, 0.6517], ["N", 0.8835, 0.411, 0.8462], ["O", 0.0738, 0.4911, 0.7418], ["O", 0.1629, 0.5639, 0.8536], ["Al", 0.8303, 0.3981, 0.9407], ["O", 0.4543, 0.9594, 0.9594], ["O", 0.3918, 0.2503, 0.774], ["O", 0.4379, 0.7473, 0.9053], ["N", 0.0507, 0.0126, 0.9613], ["O", 0.8306, 0.0089, 0.7053], ["N", 0.9356, 0.814, 0.8035], ["Al", 0.6629, 0.6802, 0.9425], ["Al", 0.7273, 0.0183, 0.6776], ["Al", 0.9957, 0.8467, 0.8409], ["O", 0.2723, 0.5051, 0.6991], ["O", 0.8553, 0.1475, 0.853], ["O", 0.6475, 0.3637, 0.8655], ["Al", 0.4849, 0.8304, 0.6622], ["O", 0.4417, 0.1217, 0.8613], ["O", 0.2827, 0.7499, 0.7615], ["Al", 0.1897, 0.8287, 0.6885], ["O", 0.23, 0.3364, 0.6505], ["Si", 0.5834, 0.3939, 0.7158], ["N", 0.9297, 0.9465, 0.8597], ["O", 0.8399, 0.0001, 0.8072], ["Al", 0.9997, 0.8424, 0.9483], ["O", 0.8413, 0.4994, 0.7952], ["O", 0.7324, 0.7332, 0.7082], ["O", 0.9193, 0.1218, 0.9254], ["O", 0.1161, 0.7814, 0.9612], ["O", 0.4797, 0.9824, 0.6501], ["O", 0.6317, 0.2505, 0.8044], ["O", 0.5859, 0.697, 0.7942], ["O", 0.6886, 0.7527, 0.9089], ["N", 0.8366, 0.7276, 0.6516], ["Al", 0.4813, 0.8212, 0.9421], ["Si", 0.8189, 0.9921, 0.8432], ["Al", 0.3761, 0.518, 0.7314], ["N", 0.6265, 0.9989, 0.9184], ["Al", 0.0605, 0.9907, 0.887], ["O", 0.9914, 0.181, 0.7537], ["Al", 0.7143, 0.4142, 0.8276], ["O", 0.6553, 0.8774, 0.6489], ["O", 0.9802, 0.69, 0.858], ["O", 0.2648, 0.4617, 0.9056], ["Al", 0.5115, 0.0709, 0.7954], ["Al", 0.2799, 0.3143, 0.7822], ["O", 0.1439, 0.6642, 0.9068], ["N", 0.3514, 0.8347, 0.8555], ["Si", 0.491, 0.2664, 0.8795], ["O", 0.0446, 0.0097, 0.6505], ["Al", 0.9904, 0.1654, 0.7153], ["Al", 0.8021, 0.3839, 0.8815], ["Si", 0.9987, 0.8432, 0.6635], ["Al", 0.3198, 0.4894, 0.9416], ["Si", 0.4859, 0.8209, 0.838], ["Al", 0.694, 0.6233, 0.6765], ["O", 0.3953, 0.334, 0.8741], ["O", 0.7037, 0.4842, 0.6921], ["O", 0.4966, 0.6948, 0.7408], ["O", 0.5616, 0.874, 0.696], ["Al", 0.03, 0.5838, 0.8375], ["Si", 0.3242, 0.9612, 0.8697], ["Al", 0.1066, 0.0064, 0.7232], ["Al", 0.0174, 0.3408, 0.7667], ["O", 0.5395, 0.0868, 0.7545]]}, "definitions": "The barrier for holes is the channel's valence edge less the insulator's, and that for electrons is the insulator's conduction edge less the channel's. By our own rule, the glass's valence edge passes over one filled level for every 20 anions, which in oxides usually puts it 0.2 to 0.7 eV under the highest, and with nitrogen can put it further. Its conduction edge passes over up to as many empty levels that are spread over fewer than ten atoms.", "run_times": ["r²SCAN and HSE06 on the channel's crystal (4 atoms): 11 s on 16 vCPUs (Intel Xeon).", "melt, quench and vibrations of the glass with PET-MAD, 6 runs (125 atoms): 2,082 to 2,630 s each on 4 vCPUs (AMD EPYC).", "r²SCAN relaxation of the glass in the DFT code, 6 runs (125 atoms): 127 to 784 s each on 16 vCPUs (Intel Xeon).", "levels of the glass in the DFT code, once with HSE06 and twice with dielectric-dependent PBE0, 6 runs (125 atoms): 215 to 430 s each on 16 vCPUs (Intel Xeon).", "melt and quench of the insulator on the channel with PET-MAD, 10 runs (311 atoms): 1,290 to 1,848 s each on 16 vCPUs (AMD EPYC).", "r²SCAN relaxation of the stack in the DFT code, 10 runs (401 atoms): 410 to 2,162 s each on 16 vCPUs (AMD EPYC, Intel Xeon)."]}